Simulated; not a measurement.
{"formula": "HfZrAu2Ge4", "space_group": "P4mm", "property": "Mössbauer parameters", "of": {"nucleus": "197Au"}, "method": {"name": "r²SCAN", "program": "dft", "known_error": "Those of linear gold(I) were 11 to 38% too small, and those of square-planar gold(III) up to 1.9 mm/s off, most of all where the measured one is near zero."}, "notes": ["Spin–orbit coupling is left out, which can move the gradients at and beside Hf and Au. In our tests it moved some heavy elements' by next to nothing, and Bi's in Bi₂Se₃ by over half."], "structure": {"cell": {"a": 3.903, "c": 9.441}, "sites": [["Hf", "1a", 0, 0, 0], ["Zr", "1b", 0.5, 0.5, 0.4552], ["Au", "2c", 0.5, 0, 0.7298], ["Ge", "1a", 0, 0, 0.5228], ["Ge", "1b", 0.5, 0.5, 0.9369], ["Ge", "2c", 0.5, 0, 0.2262]], "relaxed_in": "r²SCAN", "starting_structure": "a calculated one from the Open Quantum Materials Database"}, "values": {"sites": {"Au": {"isomer_shift_mm_per_s": null, "quadrupole_splitting_mm_per_s": 0.72, "Vzz_1e21_V_per_m2": 6.74, "asymmetry": 0.01, "Vzz_axis": "along c"}}}, "ground_state": {"method": "r²SCAN", "program": "dft", "energy_above_hull_meV_per_atom": 90, "magnetic_order": "none"}, "notes_on_the_results": {"notes": ["The parameters are for atoms at rest. Velocities are for the γ ray of 77.3 keV. The splitting has the sign of eQVzz, for the ground level's tabulated quadrupole moment Q of +547 mb (Stone, IAEA, INDC(NDS)-0833, 2021).", "At Au the isomer shift comes out as +1.10 mm/s.", "By Löwdin's projections in the DFT code, Au's d orbitals hold 9.64 electrons, and dxy + dx²−y² − (dxz + dyz)/2 − dz² is +0.04, with z along the axis of Vzz. These counts move charge from anions to cations, so they compare only between sites with like neighbours, and to about 0.03 electron. A positive imbalance makes Vzz more positive, but uneven p orbitals, which aren't counted, often outweigh it.", "The isomer shift is against a source in Pt, from the density at the nucleus by a straight line that is fitted to the measured shifts of 12 sites. It misses those by nearly a fifth of their range, so the shift isn't given as a value."]}, "run_times": {"this_property": ["r²SCAN single point with electric field gradients (8 atoms, 2,700 k-points): 42 s on 4 vCPUs (AMD EPYC).", "r²SCAN single point with electric field gradients on a coarser k-mesh as a check (8 atoms, 1,280 k-points): 2.1 min on 4 vCPUs (Intel Xeon).", "r²SCAN single point (8 atoms, 600 k-points): 57 s on 4 vCPUs (Intel Xeon).", "Together these used 15 vCPU-minutes."]}}